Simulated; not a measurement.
{"formula": "HgZn3S4", "space_group": "P-43m", "property": "piezoelectric response", "method": {"name": "r²SCAN, from the Berry phases and stresses of strained cells, the Born charges and the vibrations at Γ, at 0 K", "program": "dft", "known_error": "In our tests of r²SCAN on three crystals like wurtzite, d₃₃ was 2 to 20% from the measured one, and a soft crystal's coefficients, or those whose electrons' and atoms' parts largely cancel, can be much further off."}, "notes": ["The coefficients are the independent ones of one domain, in Voigt's notation, with x along a and y in the plane of a and b. e is for a held strain, and d for a free crystal. Both change sign in the inverted crystal.", "The values leave out spin–orbit coupling.", "The remaining notes are on the crystal's structure and ground state.", "The gap in r²SCAN is typically 20 to 30% too narrow, by our tests."], "values": {"largest_longitudinal_e_C_per_m2": 0.34, "largest_longitudinal_d_pC_per_N": 4.4, "largest_shear_d_pC_per_N": 7.7, "size_of_hydrostatic_d_pC_per_N": 0.0, "largest_longitudinal_g_mV_m_per_N": 45.6, "largest_thickness_coupling_k2_percent": 1.0, "largest_shear_thickness_coupling_k2_percent": 2.3, "largest_clamped_film_e31f_C_per_m2": 0.3, "largest_harvesting_figure_GPa": 0.95, "e_C_per_m2": {"e14": 0.3}, "d_pC_per_N": {"d14": 7.7}, "elastic_constants_GPa": {"C11": 96.1, "C12": 61.9, "C44": 38.5}}, "structure": {"cell": {"a": 5.52}, "sites": [["Hg", "1a", 0, 0, 0], ["Zn", "3c", 0, 0.5, 0.5], ["S", "4e", 0.2644, 0.2644, 0.2644]], "relaxed_in": "r²SCAN", "starting_structure": "a calculated one from the Alexandria database"}, "ground_state": {"method": "r²SCAN", "program": "dft", "energy_above_hull_meV_per_atom": 25, "magnetic_order": "none"}, "notes_on_the_results": {"notes": ["The longitudinal e is largest in size along [111], at +0.34 C/m². Of that, −0.84 comes from the electrons with the atoms held, and +1.18 from the atoms' shifts, to which the vibration at 246 cm⁻¹ (70% S and 28% Zn, by kinetic energy) gives +0.90.", "A plate's most nearly longitudinal thickness vibration has a coupling k² of up to 1.0%, with the plate's normal along [111]. Along it, the static permittivity with the cell held is 10.8, and the stiffness against stretching is 125 GPa. A shear thickness vibration's k² is up to 2.3%, with the normal along [110]. Its motion is along (x, y, z) = (0.00, 0.00, 1.00), with an e of 0.30 C/m² in size and a stiffness at zero field of 38.5 GPa. The static permittivity along that normal is 10.8.", "In a film that its substrate holds in the plane, the transverse coefficient e₃₁,f, which is the charge on its faces for a stretch in the plane, is up to 0.30 C/m² in size, with the film's normal along [111]. With that normal, e₃₁,f is −0.30 C/m² for any stretch in the plane. Of the −0.30, +0.74 comes from the electrons with the atoms held, and −1.04 from the atoms' shifts, to which the vibration at 246 cm⁻¹ (70% S and 28% Zn, by kinetic energy) gives −0.79. The harvesting figure e₃₁,f²/ε is up to 0.95 GPa, with the normal along (x, y, z) = (0.57, 0.57, 0.60), where the film's relative permittivity is 10.9.", "In size, the largest longitudinal d is 4.4 pC/N, along [111]. The largest voltage coefficient g of a plate with electrodes on its faces, which is d over the free crystal's permittivity, both along its normal, is 45.6 mV m/N, along [111]. The largest shear coefficient of any cut is 7.7 pC/N in size, with the field along [001], and the shear in the plane normal to the field. The crystal isn't polar, so an equal pressure on all sides gives no polarisation."]}, "run_times": {"this_property": ["r²SCAN DFPT Γ-point phonons, permittivity and Born charges with their ground state (8 atoms, 5×5×5 k-mesh, further k-points of its own for the field's response): 23 s on 16 vCPUs (AMD EPYC).", "r²SCAN single point with Berry-phase polarisation, 3 runs (8 atoms, 6×6×6 k-mesh): 11 to 17 s each on 4 vCPUs (AMD EPYC), summing to 44 s.", "Together these used 9.1 vCPU-minutes."]}}